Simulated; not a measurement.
{"material": "PdSb₂ with Co on 1 of 8 Pd sites and Ga on 5 of 16 Sb sites", "family": "alloyed compounds of solder joints and wire bonds", "design": {"compound": "PdSb2", "pad_additive": "Co", "pad_percent": 10, "solder_additive": "Ga", "solder_percent": 30}, "formula": "Pd7CoSb11Ga5", "started_from": "a measured structure of the plain compound (Zeitschrift für anorganische und allgemeine Chemie, 1994; Crystallography Open Database 9012347)", "space_group_of_that_start": "Pa-3", "method": "r²SCAN, at 0 K, with the cell and atoms relaxed and without spin–orbit coupling", "check_against_measurements": {"summary": "For plain compounds the change of volume passed its check against diffraction, where differences between two missed by 1.6 percentage points (root mean square, 106 crystals), or 2.1 for those of Fe and Co (19). So did an additive's effect on it in alloys without Fe or Co, missing by 0.8 in 10 series. The heat was compared with calorimetry on 52 crystals, and on 11 additions, whose effects it missed by 3.7 kJ for each mole of atoms, against a bar of 2.5, and the energy above rivals is unchecked.", "properties": {"change of volume": {"bar": "missed, with an error in an additive's effect of 1.01 percentage points in alloys with Fe or Co, the only ones that missed, against a bar of 1 and 1.7 for predicting no change", "least_change_taken_as_resolved": "2.2 percentage points"}, "heat of reaction": {"bar": "missed, with an error in a change of 11 kJ for each mole of atoms, against a bar of 8 and 27 for predicting no change", "least_change_taken_as_resolved": "11.1 kJ/mol of atoms"}}}, "warnings": "The compound is in the lowest of the ordered structures that were tried, which isn't always the one that is known, and it may form only when hot or under pressure. Most measured compounds of Cu, Ni, Fe and Co give out more heat than is calculated, so a positive heat needn't mean that one doesn't form. The rivals are the elements and a list of binary compounds, calculated in the same way, with no solid solutions or ternary compounds. Phonons aren't tested.", "volume_change_on_forming_from_the_solid_elements_percent": -6.42, "heat_of_formation_kJ_per_mole_of_atoms": -24.53, "energy_above_its_rivals_kJ_per_mole_of_atoms": 14.0, "rivals_lowest_mixture_by_shares_of_the_atoms": {"CoSb3": 0.167, "GaSb": 0.111, "PdGa": 0.306, "PdSb2": 0.417}, "largest_move_of_an_atom_on_relaxing_angstrom": 0.46, "largest_strain_of_the_cells_shape_percent": 0.7, "passes_the_test_of_stability": false, "test_of_stability": "On relaxing, no atom moves by over 0.6 Å and the cell's shape strains by at most 12%. The crystal also lies at most 5 kJ for each mole of atoms above its rivals, or, if the compound without additives already lies above its own rivals, at most 5 kJ more than that.", "volume_cubic_angstrom_per_atom": 21.783, "density_g_per_cm3": 7.915, "structure_before_relaxing": {"cell_angstrom": [[9.0333, 0.0, 0.0], [4.5166, 7.8231, 0.0], [4.5166, 2.6077, 7.3756]], "symbols": ["Co", "Pd", "Pd", "Pd", "Ga", "Ga", "Sb", "Ga", "Sb", "Sb", "Sb", "Sb", "Pd", "Pd", "Pd", "Pd", "Ga", "Ga", "Sb", "Sb", "Sb", "Sb", "Sb", "Sb"], "fractional_positions": [[0.0, 0.0, 0.0], [0.5, 0.0, -0.0], [0.0, 0.5, 0.0], [0.0, 0.0, 0.5], [0.18665, 0.18665, 0.18665], [0.31335, 0.31335, 0.31335], [0.18665, 0.94005, 0.68665], [0.31335, 0.55995, 0.81335], [0.68665, 0.18665, 0.94005], [0.81335, 0.31335, 0.55995], [0.94005, 0.68665, 0.18665], [0.55995, 0.81335, 0.31335], [0.5, 0.5, 0.5], [0.0, 0.5, 0.5], [0.5, 0.0, 0.5], [0.5, 0.5, 0.0], [0.68665, 0.68665, 0.68665], [0.81335, 0.81335, 0.81335], [0.68665, 0.44005, 0.18665], [0.81335, 0.05995, 0.31335], [0.18665, 0.68665, 0.44005], [0.31335, 0.81335, 0.05995], [0.44005, 0.18665, 0.68665], [0.05995, 0.31335, 0.81335]]}, "structure_after_relaxing": {"cell_angstrom": [[9.0114, 0.0104, -0.0494], [4.5149, 7.8396, -0.0412], [4.4679, 2.6011, 7.3753]], "symbols": ["Co", "Pd", "Pd", "Pd", "Ga", "Ga", "Sb", "Ga", "Sb", "Sb", "Sb", "Sb", "Pd", "Pd", "Pd", "Pd", "Ga", "Ga", "Sb", "Sb", "Sb", "Sb", "Sb", "Sb"], "fractional_positions": [[-0.00126, -0.00026, -0.00095], [0.5047, -0.00515, -0.00219], [0.00276, 0.50057, -0.00226], [0.00647, 0.00332, 0.49478], [0.19442, 0.19259, 0.17154], [0.3102, 0.31294, 0.32291], [0.1854, 0.93363, 0.70372], [0.30488, 0.55702, 0.81386], [0.69452, 0.18014, 0.94122], [0.81852, 0.31355, 0.55833], [0.9499, 0.69639, 0.1766], [0.5639, 0.81222, 0.31284], [0.49953, 0.50142, 0.50502], [-0.00309, 0.50369, 0.50387], [0.50203, 0.00131, 0.50074], [0.48879, 0.49961, 0.00037], [0.65661, 0.66451, 0.67814], [0.83771, 0.82931, 0.82206], [0.68343, 0.4451, 0.18256], [0.82171, 0.06096, 0.29857], [0.18479, 0.68589, 0.44522], [0.30096, 0.82071, 0.06062], [0.43796, 0.19032, 0.68861], [0.05512, 0.30024, 0.82384]]}, "additives_sites": "One ordered arrangement, the lowest that the learned potential PET-MAD found on relaxing candidates. It also gave the starting volume.", "run_times": ["search of arrangements with the learned potential PET-MAD (24 atoms): 95 s on 16 vCPUs (AMD EPYC).", "r²SCAN relaxation of the cell (24 atoms): 2,501 s on 16 vCPUs (Intel Xeon).", "r²SCAN relaxation of the cell (24 atoms): 494 s on 60 vCPUs (AMD EPYC).", "r²SCAN bands in the DFT code (24 atoms): 144 s on 60 vCPUs (AMD EPYC)."]}